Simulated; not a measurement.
{"formula": "BaCd(SO4)2", "space_group": "C2/m", "property": "effective masses", "method": {"name": "r²SCAN without spin–orbit coupling or phonons, as the bare bands' conductivity masses, averaged over each edge's carriers at 300 K", "program": "The DFT code and BoltzTraP2 26.3.1", "known_error": "We have no test on bands as narrow as its holes', whose masses depend strongly on the functional, and whose real carriers often hop as small polarons, while in our tests the electrons' masses of 12 semiconductors were 8% off HSE06's."}, "notes": ["A carrier's mass is the harmonic mean over directions.", "The distance to the next band is the least at one k-point, among the states within 0.1 eV of the edge.", "Coordinates of k are in the reciprocal axes of the conventional cell.", "The remaining notes are on the crystal's structure and ground state.", "The gap in r²SCAN is typically 20 to 30% too narrow, by our tests."], "structure": {"cell": {"a": 8.336, "b": 5.366, "c": 8.118, "beta": 94.35}, "sites": [["Ba", "2a", 0, 0, 0], ["Cd", "2c", 0, 0, 0.5], ["S", "4i", 0.3812, 0, 0.7235], ["O", "4i", 0.2619, 0, 0.5827], ["O", "4i", 0.3116, 0, 0.8867], ["O", "8j", 0.0155, 0.2739, 0.2836]], "relaxed_in": "r²SCAN", "starting_structure": "a calculated one from the Alexandria database"}, "values": {"electron_mass_mₑ": 0.6, "electron_masses_by_direction_mₑ": {"along b": 0.52, "at 2° from [10−1]": 0.63, "along [101]": 0.67}, "electron_density_of_states_mass_mₑ": 0.59, "effective_density_of_conduction_states_at_300_K_per_cm3": 1.1e+19, "conduction_bottom_at": "Γ", "distance_to_the_next_conduction_band_eV": 1.53, "hole_mass_mₑ": 4.4, "hole_masses_by_direction_mₑ": {"along b": 2.2, "at 5° from the normal to the bc plane": 6.7, "at 5° from c": 12}, "hole_density_of_states_mass_mₑ": 5.4, "effective_density_of_valence_states_at_300_K_per_cm3": 3.2e+20, "valence_top_at": "zone-boundary point k = (1, 0, −0.5)", "distance_to_the_next_valence_band_eV": 0.04}, "ground_state": {"method": "r²SCAN", "program": "dft", "energy_above_hull_meV_per_atom": 28, "magnetic_order": "none"}, "run_times": {"this_property": ["r²SCAN single point with band energies, 2 runs (12 atoms, 48 k-points): 4 s (bands at 1 k-point) and 9 s (bands at 82 k-points) on 4 vCPUs (AMD EPYC).", "r²SCAN single point with band energies, 4 runs (12 atoms, 48 k-points): from 11 s (bands at 264 k-points) to 25 s (bands at 294 k-points) on 16 vCPUs (Intel Xeon), summing to 59 s.", "BoltzTraP2, band interpolation and Boltzmann transport (12 atoms, 5 bands, 600 irreducible k-points): 7 s on 4 vCPUs (AMD EPYC).", "Together these used 17 vCPU-minutes."]}}